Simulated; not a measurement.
{"formula": "Ca5MnSe6", "space_group": "C2/m", "property": "dielectric response", "method": {"name": "r²SCAN+rVV10 finite displacements for the vibrations and the Born charges, by forces and Berry phases, and HSE06 perturbation theory for the electronic permittivity, at 0 K, in its magnetic order", "program": "dft", "known_error": "In our tests of this method on magnetic insulators in which HSE06 gave a value, most of them with a U, the electronic permittivity was typically 5% from the measured one (12 crystals, whose mean errors reached 10%), and the static one typically 7% (15, many measured at room temperature, whose mean errors reached 21%)."}, "notes": ["Perturbation theory here doesn't take r²SCAN with spin, so the electronic permittivity is HSE06's, on the same structure.", "The indices and the reflectance, at normal incidence, hold well below the gap and above the vibrations, and the polarisability is by Clausius and Mossotti's relation. A single permittivity is a mean over directions, and the single index and the reflectance follow from the mean electronic permittivity. The principal indices are listed lowest first, and the birefringence is their spread.", "Tensors have x along a and y in the plane of a and b, and a Born tensor is that of the atom at its site's listed position, with a row for each direction of the field. An element's sites are numbered in the structure's order.", "The listed frequencies are harmonic, at Γ and transverse, with each degenerate set given once. Stability away from Γ wasn't calculated.", "The remaining notes are on the crystal's structure and ground state.", "Without a U, the gap in r²SCAN+rVV10 of a compound with moments on an open d shell can be several times too narrow.", "r²SCAN+rVV10 can choose the wrong magnetic order, or give one to a crystal that really has none."], "values": {"static_permittivity": 13.7, "electronic_permittivity": 5.37, "ionic_permittivity": 8.37, "refractive_index": 2.32, "principal_refractive_indices": [2.316, 2.317, 2.318], "birefringence": 0.002, "reflectance_below_the_gap": 0.158, "electronic_polarisability_Å3_per_formula_unit": 42.1, "static_permittivity_tensor": [[13.8, 0, 0.1], [0, 13.6, 0], [0.1, 0, 13.9]], "electronic_permittivity_tensor": [[5.37, 0, 0], [0, 5.37, 0], [0, 0, 5.37]], "born_charges_e": [{"site": "Ca1", "mean": 2.37, "tensor": [[2.48, 0, 0.04], [0, 2.13, 0], [0.03, 0, 2.5]]}, {"site": "Ca2", "mean": 2.37, "tensor": [[2.21, 0, -0.03], [0, 2.39, 0], [-0.02, 0, 2.5]]}, {"site": "Ca3", "mean": 2.3, "tensor": [[2.4, 0, 0.01], [0, 2.4, 0], [-0.01, 0, 2.1]]}, {"site": "Mn", "mean": 2.62, "tensor": [[2.63, 0, -0.01], [0, 2.61, 0], [0, 0, 2.63]]}, {"site": "Se1", "mean": -2.38, "tensor": [[-2.46, 0, 0.14], [0, -2.31, 0], [0.14, 0, -2.37]]}, {"site": "Se2", "mean": -2.39, "tensor": [[-2.35, 0.07, -0.07], [0.05, -2.42, 0.12], [-0.06, 0.11, -2.4]]}], "infrared_active_frequencies_cm-1": [93, 96, 97, 113, 118, 119, 122, 146, 152, 155, 167, 180, 187, 201, 208, 215, 217, 257], "permittivity_that_each_adds": [0.85, 0.71, 0.8, 0.14, 0.4, 0.4, 0.54, 0.14, 0.02, 0.7, 0.32, 0.06, 1.04, 1.05, 0.83, 0.35, 0.01, 0.01], "other_optical_frequencies_cm-1": [94, 97, 112, 120, 121, 129, 140, 146, 166, 169, 188, 200, 216, 217, 222], "highest_polar_longitudinal_frequency_cm-1": 274}, "structure": {"cell": {"a": 7.141, "b": 12.372, "c": 7.139, "beta": 109.48}, "sites": [["Ca", "2a", 0, 0, 0], ["Ca", "4g", 0, 0.3321, 0], ["Ca", "4h", 0, 0.1663, 0.5], ["Mn", "2d", 0, 0.5, 0.5], ["Se", "4i", 0.2598, 0, 0.742], ["Se", "8j", 0.2421, 0.3389, 0.7432]], "relaxed_in": "r²SCAN+rVV10", "starting_structure": "a calculated one from the Alexandria database"}, "ground_state": {"method": "r²SCAN+rVV10", "program": "dft", "energy_above_hull_meV_per_atom": 33, "magnetic_order": "antiferromagnetic"}, "notes_on_the_results": {"notes": ["Of the 8.37 that the ions add to the mean permittivity, 1.05 comes from the vibration at 201 cm⁻¹ (kinetic energy 66% Ca and 34% Se), 1.04 from that at 187 cm⁻¹ (71% Ca and 28% Se) and 0.85 from that at 93 cm⁻¹ (86% Mn). The polar vibrations' mean frequency, weighted by what each adds and taken over inverse squares, is 130 cm⁻¹.", "The lowest optical vibration's kinetic energy is 86% Mn, and the highest one's 95% Ca.", "The structure's symmetry forbids piezoelectricity.", "For comparison, the crystal was relaxed again and calculated wholly in PBEsol, with a U of 3.9 eV on Mn, without dispersion forces. Its volume there is 1.4% smaller. Its gap on the k-mesh is then 2.13 eV. That gives a mean electronic permittivity of 6.23 and a static one of 14.4, with the lowest vibration at 93 cm⁻¹. That relaxation, and any run in PBEsol with phonons or Berry phases, count in this record's times, but not in its values.", "The remaining notes are on the crystal's structure and ground state.", "The spins lie 7.1 Å or more apart and hardly couple, so they would be paramagnetic at all but the lowest temperatures."]}, "run_times": {"this_property": ["r²SCAN+rVV10 finite-difference Γ-point phonons with their ground state (24 atoms, 30 k-points, spin-polarised): 7.8 min on 16 vCPUs (Intel Xeon).", "r²SCAN+rVV10 single point with Berry-phase polarisation, 21 runs (24 atoms, 48 k-points, spin-polarised): 13 s to 2.3 min each on 16 vCPUs, summing to 20 min.", "HSE06 single point (24 atoms, 12 k-points, spin-polarised): 55 s on 16 vCPUs (AMD EPYC).", "HSE06 DFPT permittivity and Born charges with their ground state (24 atoms, 12 k-points, further k-points of its own for the field's response, spin-polarised): 19 min on 32 vCPUs (AMD EPYC).", "PBEsol+U single point (24 atoms, 24 k-points, spin-polarised): 32 s on 4 vCPUs (AMD EPYC).", "PBEsol+U single point (24 atoms, 75 k-points, spin-polarised): 21 s on 16 vCPUs (AMD EPYC).", "PBEsol+U relaxation (24 atoms, 24 k-points, spin-polarised, 4 steps): 19 s on 16 vCPUs (AMD EPYC).", "PBEsol+U single point with band energies, 2 runs (24 atoms, 75 k-points, spin-polarised): 47 s (bands at 47 k-points) and 67 s (bands at 69 k-points) on 16 vCPUs (AMD EPYC).", "PBEsol+U DFPT Γ-point phonons, permittivity and Born charges with their ground state (24 atoms, 30 k-points, further k-points of its own for the field's response, spin-polarised): 3.1 min on 16 vCPUs (AMD EPYC).", "Together these used 19 vCPU-hours."]}}